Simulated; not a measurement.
{"formula": "YAg8Zn4", "space_group": "I4/mmm", "property": "plasma frequency and Fermi velocity", "method": {"name": "r²SCAN", "program": "The DFT code and BoltzTraP2 26.3.1", "known_error": "In our tests on 28 metals, its plasma frequencies missed the measured ones by 13% in the median and were mostly too high, most of all in the magnets Fe and FeSn, at 1.7 and 2.6 times the measured."}, "notes": ["BoltzTraP2 interpolated the bands from 692 irreducible k-points. The sums over the Fermi surface are at 300 K, without spin–orbit coupling. The plasma frequency is Drude's, unscreened. All electrons are taken to have one mean free path λ, which isn't calculated. Correlations that make electrons heavier are left out."], "structure": {"cell": {"a": 9.304, "c": 5.167}, "sites": [["Y", "2a", 0, 0, 0], ["Ag", "8i", 0.3481, 0, 0], ["Ag", "8j", 0.2845, 0.5, 0], ["Zn", "8f", 0.25, 0.25, 0.25]], "relaxed_in": "r²SCAN", "starting_structure": "a calculated one from the Open Quantum Materials Database"}, "values": {"plasma_frequency_eV": 5.88, "rms_fermi_velocity_1e5_m_per_s": 8.25, "resistivity_times_mean_free_path_1e-16_ohm_m2": 12.3, "lowest_plasma_frequency_eV": 5.86, "highest_plasma_frequency_eV": 5.89, "resistivity_times_mean_free_path_along_best_axis_1e-16_ohm_m2": 12.2, "resistivity_times_mean_free_path_along_worst_axis_1e-16_ohm_m2": 12.3}, "ground_state": {"method": "r²SCAN", "program": "dft", "energy_above_hull_meV_per_atom": 3, "magnetic_order": "none"}, "notes_on_the_results": {"notes": ["The plasma frequency is 5.89 eV in the ab plane and 5.86 along c, with a root mean square of 5.88. On their own k-mesh, these sums have 0.33 states per eV and atom at the Fermi level.", "The resistivity times λ is 12.3 × 10⁻¹⁶ Ω m² in the ab plane and 12.2 along c, with a harmonic mean of 12.3."]}, "run_times": {"this_property": ["r²SCAN single point with band energies (13 atoms, 180 k-points, bands at 42 k-points): 25 s on 4 vCPUs (AMD EPYC).", "r²SCAN single point with band energies, 6 runs (13 atoms, 180 k-points): from 12 s (bands at 110 k-points) to 40 s (bands at 692 k-points) on 16 vCPUs (AMD EPYC), summing to 2.8 min.", "BoltzTraP2, band interpolation and Boltzmann transport, 4 runs (13 atoms, 8 bands): from 8 s (42 irreducible k-points) to 12 s (692 irreducible k-points) on 4 vCPUs (AMD EPYC), summing to 36 s.", "Together these used 49 vCPU-minutes."]}}